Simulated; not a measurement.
{"formula": "CrCu5Ga2", "space_group": "P4/mmm", "property": "relaxed structure and formation energy", "method": {"name": "r²SCAN", "program": "dft", "known_error": "On magnetic metals in our tests, it missed measured formation enthalpies by 0.08 eV per atom and volumes by 2% on average. Its competing phases and elements may have used any of our builds. Put on one zero, their energies agreed within 0.13 meV per atom in nine of ten, but about one magnetic run in fifty ended in another state."}, "notes": ["A learned potential took the relaxation's first steps, and DFT finished it. No distortion of lower symmetry was looked for, except any that an order of spins or orbitals brings, so the crystal may be unstable against one.", "The hull is built from a list of measured and predicted phases of these elements, in the same method. Most of those were relaxed by a learned potential and then loosely by DFT, which in a few left the potential's cell as it was.", "In our tests the cohesive energies of 22 transition metals missed by 0.4 eV per atom on average, and a compound carries its elements' errors in proportion.", "The states at the Fermi level are averaged over about 0.1 eV.", "A label such as Cu1 counts that element's sites, in the structure's order.", "The formation energy is relative to antiferromagnetic bcc Cr, fcc Cu and α-Ga.", "Our list of phases has no other structure of this formula, so none was compared.", "r²SCAN puts the magnetic metals Cr, Fe and Co too low in energy beside many of their compounds, so one that has been made can seem unstable, most of all where that element is among its competing phases. In our tests, the formation energies of CoSb, Co₂P, Zr₂Co, HfCo₂, FeGe, FeSi and Cr₃Si lay about 0.1 to 0.2 eV per atom above measured ones, but those of Pt's alloys with Cr or Fe (CrPt₃, FePt, FePt₃ and Fe₃Pt) lay about as far below.", "r²SCAN can give a metal moments that are too large, or that the real one lacks, and can choose the wrong order."], "caution": "Some of these results are doubtful; see the notes after them.", "structure": {"cell": {"a": 3.865, "c": 6.772}, "sites": [["Cr", "1a", 0, 0, 0], ["Cu", "1d", 0.5, 0.5, 0.5], ["Cu", "4i", 0, 0.5, 0.2606], ["Ga", "1b", 0, 0, 0.5], ["Ga", "1c", 0.5, 0.5, 0]], "relaxed_in": "r²SCAN", "before_relaxation": {"source": "a calculated one from the Open Quantum Materials Database", "space_group": "P4/mmm", "cell": {"a": 4.153, "c": 5.979}, "sites": [["Cr", "1a", 0, 0, 0], ["Cu", "1d", 0.5, 0.5, 0.5], ["Cu", "4i", 0, 0.5, 0.2574], ["Ga", "1b", 0, 0, 0.5], ["Ga", "1c", 0.5, 0.5, 0]]}}, "values": {"formation_energy_eV_per_atom": -0.043, "energy_above_hull_meV_per_atom": 56, "cohesive_energy_eV_per_atom": 3.62, "band_gap_eV": 0.0, "states_at_fermi_level_per_eV_per_atom": 0.28, "unenhanced_sommerfeld_coefficient_mJ_per_K2_per_mol_of_atoms": 0.66, "density_g_per_cm3": 8.36, "volume_Å3_per_atom": 12.64, "magnetic_order": "antiferromagnetic", "kind_of_order_is_decided_in_this_method": true, "net_moment_μB_per_formula_unit": 0.0, "dimensions_of_bonding": 3, "is_polar": false, "nearest_neighbours_Å": {"Cu–Cu": 2.52, "Cu–Ga": 2.52, "Cr–Cu": 2.62}, "neighbours": {"Cr": "8 Cu at 2.62 Å and 4 Ga at 2.73 Å [cuboctahedron]", "Cu1": "8 Cu at 2.52 Å and 4 Ga at 2.73 Å [cuboctahedron]", "Cu2": "6 Cu (2 at 2.52 and 4 at 2.73 Å), 4 Ga (2 at 2.52 and 2 at 2.62 Å) and 2 Cr at 2.62 Å [cuboctahedron]", "Ga1": "12 Cu (8 at 2.52 and 4 at 2.73 Å) [cuboctahedron]", "Ga2": "8 Cu at 2.62 Å and 4 Cr at 2.73 Å [cuboctahedron]"}, "shortest_distances_of_other_pairs_Å": {"Cr–Cr": 3.87, "Ga–Ga": 3.87}, "lowest_mixture_of_other_formulas": [{"formula": "Cu3Ga", "space_group": "P6_3/mmc", "share_of_atoms": 0.708, "formation_energy_eV_per_atom": -0.105, "structure_is_from": "the Materials Project"}, {"formula": "Cr4Ga", "space_group": "I4/m", "share_of_atoms": 0.156, "formation_energy_eV_per_atom": -0.062, "structure_is_from": "Alexandria"}, {"formula": "Cu9Ga4", "space_group": "P-43m", "share_of_atoms": 0.135, "formation_energy_eV_per_atom": -0.118, "structure_is_from": "the Materials Project"}], "energy_above_that_mixture_meV_per_atom": 56}, "notes_on_the_results": {"notes": ["The crystal's relaxation moved far from the starting structure.", "In its magnetic order, a distortion shifts atoms by up to 0.01 Å, which is averaged out in the structure that is given."]}, "run_times": {"relaxation_and_ground_state": ["The learned potential PET-OMat, first guess at the structure, which DFT may not use (8 atoms): 10 s on 4 vCPUs (AMD EPYC).", "r²SCAN single point, 16 runs (spin-polarised): from 9 s (8 atoms, 96 k-points) to 43 s (16 atoms, 200 k-points, light settings) on 4 vCPUs, summing to 4.9 min.", "r²SCAN single point, 15 runs (spin-polarised): from 9 s (16 atoms, 256 k-points, light settings) to 27 s (32 atoms, 128 k-points, light settings) on 16 vCPUs (AMD EPYC), summing to 3.8 min.", "r²SCAN relaxation, 10 runs (spin-polarised): from 14 s (8 atoms, 392 k-points, 7 steps) to 74 s (16 atoms, 480 k-points, 5 steps) on 16 vCPUs, summing to 5.6 min.", "r²SCAN single point with band energies (16 atoms, 450 k-points, bands at 210 k-points, spin-polarised): 94 s on 16 vCPUs (Intel Xeon).", "Together these used 3.2 vCPU-hours."]}}